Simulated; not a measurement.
{"reaction": "SbH2Cl → SbH + HCl", "what": "Reductive elimination of H–Cl from chlorodihydridoantimony, in the gas", "about": "Each species is calculated as one uncharged molecule in vacuum, in its lowest form found, whatever its form in a real solid, liquid or vapour. Molecules are chosen to fill series, and some have never been made.", "series": ["Reductive elimination of H–Cl from MH2Cl, in the gas", "Reductive elimination of H–X from SbH2X, in the gas"], "method": {"program": "The DFT code, in Gaussian basis sets, with all electrons and scalar relativity (X2C).", "structures": "Shapes, conformers and spins were searched with the learned potential OrbMol-v2. The lowest few of each spin were then relaxed in PBE0-D3(BJ), which also gave the harmonic vibrations. That used x2c-TZVPPall on C and H, and the energies' basis on other atoms.", "energies": "Single points on those structures, each with a search for lower electronic states, in x2c-TZVPPall (quadruple zeta from K on) with added diffuse functions, and with no counterpoise correction. Open shells are unrestricted, and so is a singlet where that lowers it. Each species has the spin that is lowest in ωB97M-V, which is the main method. ωB97M(2) is a double hybrid.", "CCSD(T)": "On restricted Hartree–Fock orbitals, in x2c-TZVPPall, plus MP2's change on going to x2c-QZVPPall with added diffuse functions. Hf to Hg instead have cc-pwCVTZ-PP and cc-pwCVQZ-PP, with core potentials. The valence is correlated, with any shells just under it, and the rest is frozen. It isn't extrapolated to a complete basis.", "thermal_terms": "An ideal gas at 1 bar, of rigid rotors with PBE0-D3(BJ)'s unscaled harmonic vibrations. The entropy of modes under about 100 cm⁻¹ is damped by Grimme's formula. Only one conformer counts, so entropies and free energies of floppy molecules are rough. All the methods share these terms, and the spin–orbit shift.", "charges_and_bond_orders": "Intrinsic charges and spin populations come from the DFT code's own form of intrinsic atomic orbitals, and bond orders are Wiberg–Mayer indices in similar orbitals.", "spin_orbit_coupling": "Its shift is that of self-consistent two-component PBE0, in a triple-zeta basis with spin–orbit core potentials on heavy atoms. A light degenerate radical has its first-order lowering instead, and a free F, Cl or Br atom has its hydride's shift plus that lowering (an atom's from the DFT code's built-in PBE atom)."}, "check_against_measurements": "This reaction counts as unchecked, as the check had too few cases like it. On 16 measured enthalpies of reductive elimination (of H2, CH4, SiH4 or a halogen, mostly from groups 13 and 14), ωB97M-V is off by a mean of 11 kJ/mol (3.7%), and passes the marks that were set beforehand.", "check_of_the_search": "Of 139 random reactions that were searched again, with 2.5 times the effort and other random starts, 0 of 263 species and 2 of 32 saddles came out over 4 kJ/mol lower. The largest fall in a barrier was 41 kJ/mol (13%). The reaction enthalpies moved by a mean of 0.1 kJ/mol (0.04%). That leaves out 1 whose repeat hadn't ended.", "doubts": ["Some of these results are doubtful; see the notes after them."], "products_less_reactants": {"enthalpy_at_298_K_kJ_per_mol": {"ωB97M-V": 144.8, "PBE0-D3(BJ)": 148.6, "r²SCAN-D4": 145.7, "ωB97M(2)": 146.2, "CCSD(T)": 137.5}, "agreement": "The 5 values agree on its sign. They span 11 kJ/mol, or 8% of ωB97M-V's.", "its_parts_kJ_per_mol": {"ωB97M-V electronic energy": 151.0, "spin–orbit shift": -4.2, "PBE0-D3(BJ) zero-point energy": -8.5, "heating to 298 K": 6.5}, "PBE0-D3(BJ)_entropy_at_298_K_J_per_mol_K": 120, "ωB97M-V_Gibbs_energy_at_1_bar_kJ_per_mol": {"298 K": 109, "500 K": 84, "700 K": 60}, "D3(BJ)_dispersion's_part_of_PBE0's_value_kJ_per_mol": 5.0}, "barrier": {"path": "One step, in the reactant's spin, in which a hydrogen moves from the centre to the ligand, which leaves. No other mechanism was searched, and one may be faster. No saddle in the product's spin was searched, nor the crossing to it, so the real rate may be higher or lower by powers of ten.", "search": "It's the lowest found in 16 tries with the learned potential OrbMol-v2, refined in ωB97M-V. It was followed downhill to both sides in ωB97M-V too.", "check_against_measurements": "This reaction counts as unchecked, as the check had too few cases like it. A check on 9 measured activation energies (of β-hydride elimination from alkyls of B, Al and Ga, and of the decay of SiH4, Si2H6 and GeH4) missed its marks, as only 5 gave a saddle in PBE0. With ωB97M-V added for such saddles, 9 of the same cases give one, and ωB97M-V is off by a mean of 10 kJ/mol (6.3%), and most on Si2H6, whose saddle lies under its products. Its changes between like molecules are 83% off, and too few are clear for a verdict.", "notes": ["PBE0-D3(BJ) gave no saddle here that could be followed down to both sides, so for this barrier the structures and vibrations of the saddle and the reactants are ωB97M-V's.", "The saddle is a singlet, and leads to products of that spin or to their complex. Reaching the triplet product needs a change of spin, and a saddle in that spin may lie lower."], "from_the_separate_reactants_to_the_saddle_without_tunnelling": {"enthalpy_at_298_K_kJ_per_mol": {"ωB97M-V": 203.9, "PBE0-D3(BJ)": 199.5, "r²SCAN-D4": 198.2, "ωB97M(2)": 206.0, "CCSD(T)": 203.1}, "agreement": "The 5 values agree on its sign. They span 8 kJ/mol, or 4% of ωB97M-V's.", "its_parts_kJ_per_mol": {"ωB97M-V electronic energy": 217.3, "spin–orbit shift": -5.7, "ωB97M-V zero-point energy": -8.2, "heating to 298 K": 0.4}, "ωB97M-V_entropy_at_298_K_J_per_mol_K": 9, "ωB97M-V_Gibbs_energy_at_1_bar_kJ_per_mol": {"298 K": 201, "500 K": 199, "700 K": 198}, "D3(BJ)_dispersion's_part_of_PBE0's_value_kJ_per_mol": -0.1}, "saddle_in_ωB97M-V_with_PBE0's_charges_and_orders": {"imaginary_wavenumber_cm⁻¹": 330, "breaking": [{"bond": "Sb–H", "length_Å": 2.109, "order": 0.33}, {"bond": "Sb–Cl", "length_Å": 2.709, "order": 0.54}], "forming": [{"bond": "Cl–H", "length_Å": 1.392, "order": 0.63}], "moving_hydrogen's_intrinsic_charge_e": 0.18, "centre's_intrinsic_charge_e": 0.08, "atoms_Å": "Sb 0.000 0.000 0.000; H 0.022 -1.258 -1.148; H -1.421 0.944 -1.241; Cl -0.558 1.641 -2.082"}}, "rates": {"method": "Transition-state theory for this one path, with no tunnelling or recrossing. It's capped where the step or its reverse would outrun the collisions of hard spheres 5 Å across. No saddle in the product's spin was searched, nor the crossing to it, so the real rate may be higher or lower by powers of ten. It's the forward rate alone, in the high-pressure limit, so a small molecule at a reactor's pressure can be far slower, and a surface far faster. The rates aren't checked against measurements, and an error of 10 kJ/mol changes one 8-fold at 300 °C. The methods share their entropies, whose error can be tenfold too, and isn't in the spread.", "200 °C": {"log10_of_the_rate_per_s": {"ωB97M-V": -9.0, "PBE0-D3(BJ)": -8.6, "r²SCAN-D4": -8.4, "ωB97M(2)": -9.3, "CCSD(T)": -9.0}, "spread_across_methods_in_powers_of_ten": 0.9, "in_ωB97M-V": {"set_by": "the saddle", "ΔH_kJ_per_mol": 204, "log10_of_the_prefactor_of_exp(−ΔH/RT)_per_s": 13.4}}, "300 °C": {"log10_of_the_rate_per_s": {"ωB97M-V": -5.0, "PBE0-D3(BJ)": -4.6, "r²SCAN-D4": -4.5, "ωB97M(2)": -5.2, "CCSD(T)": -5.0}, "spread_across_methods_in_powers_of_ten": 0.7, "in_ωB97M-V": {"set_by": "the saddle", "ΔH_kJ_per_mol": 203, "log10_of_the_prefactor_of_exp(−ΔH/RT)_per_s": 13.5}}, "400 °C": {"log10_of_the_rate_per_s": {"ωB97M-V": -2.2, "PBE0-D3(BJ)": -1.9, "r²SCAN-D4": -1.8, "ωB97M(2)": -2.4, "CCSD(T)": -2.2}, "spread_across_methods_in_powers_of_ten": 0.6, "in_ωB97M-V": {"set_by": "the saddle", "ΔH_kJ_per_mol": 203, "log10_of_the_prefactor_of_exp(−ΔH/RT)_per_s": 13.5}}}, "species": [{"species": "SbH2Cl", "name": "chlorodihydridoantimony", "formula": "H2ClSb", "spin": "singlet", "starts_relaxed": {"by the learned potential": 16, "by DFT, until clearly higher": 3}, "in_PBE0-D3(BJ)": {"bonds_to_the_centre": [{"ligand": "H", "count": 2, "distances_Å": {"Sb–H": 1.713}, "bond_order": 0.96, "relaxed_force_constant_N_per_m": 224, "ligand's_intrinsic_charge_e": -0.09}, {"ligand": "Cl", "count": 1, "distances_Å": {"Sb–Cl": 2.357}, "bond_order": 0.85, "relaxed_force_constant_N_per_m": 213, "ligand's_intrinsic_charge_e": -0.39}], "angles_degrees": {"Cl–Sb–H": [94], "H–Sb–H": [90]}, "centre's_charge_e": {"intrinsic": 0.58, "Bader": 1.2}, "dipole_moment_D": 2.35, "highest_filled_level_eV": -7.71, "orbital_gap_eV": 5.91, "zero_point_energy_kJ_per_mol": 38.0, "entropy_at_298_K_J_per_mol_K": 279, "strongest_harmonic_infrared_bands_[cm⁻¹,km/mol]": [[363, 46], [613, 1], [635, 28], [836, 30], [1954, 302]], "atoms_Å": "Sb 0.000 0.000 0.000; H 0.027 -1.447 -0.917; H -1.708 0.056 -0.115; Cl 0.350 1.401 -1.863"}}, {"species": "SbH", "name": "antimony monohydride", "formula": "HSb", "spin": "triplet", "⟨S²⟩_in_ωB97M-V": 2.005, "spins_tried": ["singlet", "triplet"], "starts_relaxed": {"by the learned potential": 18, "by DFT, until clearly higher": 2}, "in_PBE0-D3(BJ)": {"bonds_to_the_centre": [{"ligand": "H", "count": 1, "distances_Å": {"Sb–H": 1.716}, "bond_order": 0.99, "relaxed_force_constant_N_per_m": 221, "ligand's_intrinsic_charge_e": -0.08}], "centre's_charge_e": {"intrinsic": 0.08, "Bader": 0.33}, "centre's_intrinsic_spin_population": 2.05, "dipole_moment_D": 0.19, "highest_filled_level_eV": -6.46, "orbital_gap_eV": 3.59, "zero_point_energy_kJ_per_mol": 11.6, "entropy_at_298_K_J_per_mol_K": 212, "strongest_harmonic_infrared_bands_[cm⁻¹,km/mol]": [[1936, 176]], "atoms_Å": "Sb 0.000 0.000 0.000; H -1.532 -0.690 0.351"}}, {"species": "HCl", "name": "hydrogen chloride", "formula": "HCl", "smiles": "Cl", "spin": "singlet"}], "notes_on_the_results": {"doubts": ["The DFT code warned of the saddle in ωB97M-V (changed spin), so that method's value is less sure.", "The DFT code warned of the saddle in ωB97M(2) (changed spin), so that method's value is less sure.", "The DFT code warned of the saddle in r²SCAN-D4 (changed spin), so that method's value is less sure."]}, "run_times": ["search over shapes, conformers and spins, with the learned potential OrbMol-v2, 3 runs (2 to 4 atoms): 9 to 12 s each on 4 vCPUs (AMD EPYC, Intel Xeon).", "PBE0-D3(BJ) relaxations and vibrations, in the DFT code, 3 runs (2 to 4 atoms): 4 to 130 s each on 4 vCPUs (AMD EPYC).", "single points in four functionals, with PBE0's charges and bond orders, in the DFT code, 5 runs (2 to 4 atoms): 8 to 74 s each on 4 vCPUs (AMD EPYC).", "PBE0 single points without and with spin–orbit coupling, in the DFT code, 5 runs (2 to 4 atoms): 3 to 30 s each on 4 vCPUs (AMD EPYC).", "CCSD(T) in a triple-zeta basis, and MP2 in a quadruple-zeta one, in the DFT code, 5 runs (2 to 4 atoms): 3 to 18 s each on 4 vCPUs (AMD EPYC).", "search for the saddle point, with the learned potential OrbMol-v2 (4 atoms): 51 s on 4 vCPUs (AMD EPYC).", "PBE0-D3(BJ) saddle search and vibrations, in the DFT code (4 atoms): 356 s on 4 vCPUs (AMD EPYC).", "ωB97M-V saddle search, relaxations and vibrations, in the DFT code (4 atoms): 316 s on 4 vCPUs (AMD EPYC)."]}